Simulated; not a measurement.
{"formula": "Cu2SiSeS2", "space_group": "Imm2", "property": "lattice thermal conductivity", "of": {"temperature_K": 600}, "method": {"name": "the phonons' Boltzmann equation with three-phonon, four-phonon and isotope scattering, and wave-like tunnelling between branches, on forces from r²SCAN", "program": "The DFT code, phono3py 4.13 and FourPhonon 1.3, with our own scripts for the force constants", "known_error": "In our test of r²SCAN near 300 K on 7 crystals with such strongly damped phonons, it was typically a factor of 1.4 from the measured value, and mostly too low."}, "notes": ["Se and S are ordered here on sites with like surroundings, over which a real sample may mix them at random. The conductivity is the ordered model's. Scattering by disorder is left out, so the disordered alloy's may be several times lower, above all where it mixes unlike masses.", "The conductivity is a mean over directions, for the perfect lattice as it is at 0 K, whether or not that survives to this temperature.", "The force constants were fitted to the forces in 244 randomly displaced supercells, with Born charges found by perturbation theory with r²SCAN.", "The strongest bonds set the cubic forces' share, which says little of a loosely held atom.", "The carriers' medians are weighted by the heat that each mode carries, and that of the free path needn't be the product of the other two. These medians follow whichever modes still carry the heat, so more scattering can raise them.", "Branches are counted from the lowest at each wavevector.", "The phonons' mesh has 2,210 wavevectors, and a listed mode's share of the heat is that of all its equivalent wavevectors together. The modes nearest Γ also stand for the longer waves that the mesh misses, so their shares, and those of the lowest frequencies, depend on the mesh. The four-phonon rates are sampled at random, so the lifetime and share of a mode that is scattered mostly that way can be far off.", "Tunnelling between branches is in the conductivity, and is left out of the shares of the heat and of the medians.", "The grains' walls are taken to scatter every phonon. The values by axis within one grain have the bulk crystal's tunnelling.", "Wavevectors q are in the reciprocal axes of the conventional cell. After ≡ comes the shortest equivalent one.", "The remaining notes are on the crystal's structure and ground state.", "r²SCAN puts Cu's and Ag's filled d levels too high, so such a compound's gap is typically 0.6 to 1.1 eV too narrow, and can close."], "caution": "Some of these results are doubtful; see the notes after them.", "structure": {"cell": {"a": 3.745, "b": 11.056, "c": 5.371}, "sites": [["Cu", "4d", 0, 0.3252, 0], ["Si", "2a", 0, 0, 0.0602], ["Se", "2b", 0, 0.5, 0.2856], ["S", "4d", 0, 0.1631, 0.2632]], "relaxed_in": "r²SCAN", "starting_structure": "a calculated one, made by putting other elements into a structure from the Materials Project or the Crystallography Open Database and relaxing it with the learned potential PET-OMat"}, "values": {"conductivity_W_per_m_K": 2.2, "conductivity_by_axis_W_per_m_K": {"a": 2.8, "b": 2.0, "c": 1.8}, "isotopically_pure_conductivity_W_per_m_K": 2.2, "conductivity_in_100_nm_grains_W_per_m_K": 1.4, "conductivity_by_axis_within_one_100_nm_grain_W_per_m_K": {"a": 1.9, "b": 1.2, "c": 1.1}, "frequency_below_which_heat_is_carried_in_100_nm_grains_cm-1": {"50%": 46, "90%": 284}, "percent_of_heat_by_the_lowest_three_branches_in_100_nm_grains": 76, "lattice_thermal_diffusivity_mm2_per_s": 1.0, "isochoric_heat_capacity_MJ_per_m3_K": 2.17, "heat_carriers": {"median_free_path_nm": 57, "median_speed_km_per_s": 2.6, "median_lifetime_ps": 19, "percent_of_heat_capacity_that_carries_half_the_heat": 0.26}, "frequency_below_which_heat_is_carried_cm-1": {"50%": 34, "90%": 115}, "percent_of_heat_by_frequency_cm-1": {"0 to 50": 72, "50 to 100": 15, "100 to 150": 5, "150 to 200": 1, "200 to 250": 0, "250 to 300": 1, "300 to 350": 3, "over 350": 2}, "percent_of_heat_by_branch": {"1": 38, "2": 31, "3": 17, "4": 1, "5": 1, "6": 1, "7 to 18": 10}, "modes_that_carry_the_most_heat": [{"branch": 1, "at": "q = (1/17, 1/5, 1/13)", "equivalent_wavevectors": 8, "frequency_cm-1": 22, "speed_km_per_s": 2.8, "lifetime_ps": 50, "percent_of_heat": 3.6}, {"branch": 2, "at": "q = (1/17, 0, 0)", "equivalent_wavevectors": 2, "frequency_cm-1": 18, "speed_km_per_s": 3.3, "lifetime_ps": 100, "percent_of_heat": 3.3}, {"branch": 2, "at": "q = (0, 1/5, 1/13)", "equivalent_wavevectors": 4, "frequency_cm-1": 20, "speed_km_per_s": 2.6, "lifetime_ps": 86, "percent_of_heat": 3.1}, {"branch": 1, "at": "q = (1/17, 0, 1/13)", "equivalent_wavevectors": 4, "frequency_cm-1": 17, "speed_km_per_s": 2.4, "lifetime_ps": 110, "percent_of_heat": 3.1}, {"branch": 3, "at": "q = (1/17, 0, 0)", "equivalent_wavevectors": 2, "frequency_cm-1": 29, "speed_km_per_s": 5.4, "lifetime_ps": 34, "percent_of_heat": 2.9}, {"branch": 1, "at": "q = (0, 1/5, 1/13)", "equivalent_wavevectors": 4, "frequency_cm-1": 20, "speed_km_per_s": 2.6, "lifetime_ps": 78, "percent_of_heat": 2.8}, {"branch": 1, "at": "q = (0, 1/5, 0)", "equivalent_wavevectors": 2, "frequency_cm-1": 14, "speed_km_per_s": 2.2, "lifetime_ps": 160, "percent_of_heat": 2.8}, {"branch": 2, "at": "q = (1/17, 1/5, 0)", "equivalent_wavevectors": 4, "frequency_cm-1": 26, "speed_km_per_s": 3.2, "lifetime_ps": 46, "percent_of_heat": 2.5}], "heat_capacity_weighted_anharmonic_linewidth_percent_of_frequency": 7.4, "cubic_forces_at_classical_thermal_displacements_percent_of_harmonic": 29, "four_phonon_percent_of_heat_carrying_phonons_scattering": 26, "tunnelling_percent_of_conductivity": 7}, "ground_state": {"method": "r²SCAN", "program": "dft", "energy_above_hull_meV_per_atom": 5, "magnetic_order": "none"}, "notes_on_the_results": {"notes": ["The conductivity would be 35% higher without four-phonon scattering, and unchanged in the relaxation-time approximation.", "Our own correction for the longest sound waves, which phono3py's mesh samples poorly, gives 16% of the conductivity.", "Tunnelling isn't calculated again for the mean values without four-phonon scattering, with one isotope of each element and in grains, but is held at 0.16 W/(m K).", "By the fitted force constants, the lowest optical mode at Γ is 72 cm⁻¹, moving the atoms mostly along a, with 80% of its kinetic energy on Cu and 20% on S; and the lowest mode of the waves that double the cell, at the zone-boundary point q = (0, 0, 1) ≡ (0, 1, 0), is 54 cm⁻¹, moving the atoms mostly along a, with 47% of its kinetic energy on Cu, 27% on Se and 17% on S.", "At 600 K its phonons are strongly damped. Heat then also shifts their frequencies, which is left out, and can change the value by a third or more.", "A separate calculation of its harmonic spectrum, by frozen waves, found no imaginary mode at its own wavevectors."]}, "run_times": {"this_property": ["Drawing of randomly displaced supercells: 2 s on 4 vCPUs (AMD EPYC).", "r²SCAN single point, 234 runs: from 12 s (18 atoms, 18 k-points) to 49 s (30 atoms, 12 k-points) on 4 vCPUs (AMD EPYC), summing to 96 min.", "r²SCAN single point, 14 runs (30 atoms): from 10 s (18 k-points) to 23 s (36 k-points) on 16 vCPUs (AMD EPYC), summing to 3.6 min.", "r²SCAN DFPT permittivity and Born charges with their ground state (6 atoms, 320 k-points, further k-points of its own for the field's response): 35 s on 16 vCPUs (AMD EPYC).", "phono3py and FourPhonon, phonon Boltzmann transport with three-phonon scattering and randomly sampled four-phonon processes, after a fit of force constants to given forces (6 atoms, 2,210 three-phonon q-points): 6.4 min on 16 vCPUs (Intel Xeon).", "Together these used 9.3 vCPU-hours."]}}